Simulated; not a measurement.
{"formula": "Ba4AsP2", "space_group": "I-42d", "property": "magnetic ground state among collinear orders", "method": {"name": "r²SCAN+rVV10", "program": "dft", "known_error": "On metals with no moment on V to Ni or in an f shell in our tests, it told rightly whether a magnet has a net moment or is an antiferromagnet in 4 of 7, gave moments to 7 of 18 that have no magnetic order, and made weak magnets' moments several times too large. Its competing phases and elements may have used any of our builds. Put on one zero, their energies agreed within 0.13 meV per atom in nine of ten, but about one magnetic run in fifty ended in another state."}, "notes": ["The moments are spins alone, and a site's is that within a sphere whose radius is about 0.4 of its atom's shortest bond."], "caution": "Some of these results are doubtful; see the notes after them.", "values": {"magnetic_order": "ferromagnetic", "kind_of_order_is_decided_in_this_method": false, "net_moment_μB_per_formula_unit": 0.7, "magnetisation_T": 0.035, "site_moments_μB": {"As": 0.18, "P": 0.16}, "spin_polarisation_at_fermi_level_percent": -48, "list_of_orders": [{"order": "parallel spins", "energy_meV_per_magnetic_atom": 0}, {"order": "no moments", "energy_meV_per_magnetic_atom": 1.7}]}, "structure": {"cell": {"a": 9.795, "c": 9.764}, "sites": [["Ba", "16e", 0.0715, 0.1776, 0.307], ["As", "4a", 0, 0, 0], ["P", "8d", 0.3744, 0.25, 0.125]], "relaxed_in": "r²SCAN+rVV10", "starting_structure": "a calculated one from the Alexandria database"}, "ground_state": {"method": "r²SCAN+rVV10", "program": "dft", "energy_above_hull_meV_per_atom": 62}, "notes_on_the_results": {"notes": ["By their coarse meshes of k-points, the list's energies can be several meV off.", "The polarisation is averaged over about 0.1 eV, and is negative since it favours the minority spin.", "The magnetic order is undecided, since the lowest states are too close to rank with confidence. One of them has no moments, and the values are for another. DFT often gives a metal weak moments that the real one lacks, so this one's may not be real.", "This is the lowest state found from 11 collinear starts. The list's distances and energies, per As or P atom, are from rougher runs with fewer k-points, on the structure relaxed from parallel spins. With the full k-points, and relaxed only where that promised a gain, the best other state lies 2.5 meV per As or P atom higher.", "It isn't a half-metal: the majority spin has a gap of 1.47 eV, but the Fermi level lies 0.23 eV below it."]}}